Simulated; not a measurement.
{"step": "AlH2(CH2CHCH2)* → AlH(CH2CHCH2)* + H*", "face": "NiAl(110)", "about": "Part of a network of reactions for the thermal atomic layer deposition of NiAl on itself. The slab was cut from the crystal at rev-vdW-DF2's lattice (a = 2.881 Å), and is 6.2 Å thick, with its lowest 50% of atoms held and Al and Ni outermost. In rev-vdW-DF2 it had the lowest surface energy of 8 endings of 5 low-index faces that aren't polar, each in its smallest cell, at chemical potentials midway between those of the film's equilibria with its two neighbouring solids. In rev-vdW-DF2's tests of this slab with Cl, CO and an adatom, a finer k-mesh than the energies' moved an energy of adsorption by up to 0.02 eV (1.2%), a wider cell (where the site was the same) by 0.01 eV (1.1%), and more held layers by 0.04 eV (2.9%), where the percentages are of those energies' mean size.", "method": "Plane-wave PAW DFT in our DFT code. rev-vdW-DF2 made the structures and vibrations, from starts that learned potentials proposed, and r²SCAN+rVV10, optB88-vdW and RPBE are single points on those structures. optB88-vdW is close kin to rev-vdW-DF2, so their agreement shows little, and RPBE has no dispersion, so it binds large fragments too weakly. A star marks what is adsorbed. Each fragment is alone in its cell on a clean face, where a film that grows is crowded and rough. Energies are electronic, with no zero-point energy unless they say so. The slab is Al32Ni32, with its lowest 32 atoms held, in a cell of 0.94 nm² by 22.5 Å, with a dipole correction. Its k-mesh is 2×2 shifted for structures and 3×3 for energies, which are extrapolated from a Gaussian smearing of 0.2 eV. Each energy had a search for lower electronic states. rev-vdW-DF2's also tested for a magnet, and the other methods have spin only where it found one. Wavenumbers are with the slab held still, so by the reduced mass the stretch of a bond to one of its atoms is too low, by up to about half where that atom is much the lighter. Reactants and products are each at their lowest found, and apart, from runs that aren't among those timed here. Free molecules and solids were relaxed in rev-vdW-DF2 too, in cells and meshes of their own, and each method has one cutoff for them and the slab. Atoms count as bonded within 1.22 times the sum of their covalent radii plus 0.1 Å, and hollows of different stacking aren't told apart.", "search": "The learned potential PET-MAD began 18 scans and 40 guesses with the bonds half made, and refined the lowest, which it also tried at 24 other places. Another learned potential climbed from 32 copies of the lowest tops. DFT tried 3 of the lowest paths, and a lower one may exist. Moves between sites and conformers are taken to be faster than the step. One calculator jumped between all these structures, which is the likely cause of any warning on its trajectory's energy.", "known_errors": ["Against 15 barriers of small molecules on Ru, Rh, Ir and NiAl, derived from measurements (three are those of functionals that match molecular beams, one of them RPBE), the mean absolute error was 0.41 eV (46% of the mean size) in rev-vdW-DF2, 0.50 (55%) in r²SCAN+rVV10, 0.35 (39%) in optB88-vdW and 0.16 (18%) in RPBE. On average rev-vdW-DF2 put the 7 from the gas 0.56 eV (77%) too low, the 5 splittings on the surface 0.29 eV (31%) too low and the 3 recombinations 0.28 eV (22%) too high. In rev-vdW-DF2, 29 differences between them of over 0.2 eV (0.87 on average) were 58% off, and 86% had the right sign. So rev-vdW-DF2 missed our pass mark (0.2 eV and 25%, with differences under 50% off and 85% right in sign). RPBE met it. Trends between faces are barely tested. No measured case had a halogen, a precursor or a large ligand, or was on Mo or a silicide.", "In all 26 whole reactions that were checked against tabulated enthalpies (of metal halides, carbonyls and RuO₄), all four methods put the way from the gaseous precursor to the film too far uphill, by a mean 1.6 to 1.9 eV a molecule (47% to 57% of the mean size). Their spread doesn't show this error, and how it's shared among the steps is unknown.", "A random 162 steps were searched again on PET-MAD alone, about three times as hard and from another seed. In rev-vdW-DF2 its top was over 0.1 eV lower (about 14% of a typical barrier) in 24, and that much higher in 11. Only 10 of the lower ones were converged saddles that lead to the products, and those were at most 0.5 eV lower.", "As a test of the program alone, VASP made r²SCAN+rVV10 single points on the same structures for 1099 steps of smaller fragments without spin. Its barriers differed from our DFT code's by a mean 0.004 eV (0.6% of their mean size), and by at most 0.03."], "outcome": "The top is a saddle that was converged on DFT's forces, with a negative curvature along its mode. DFT relaxations from its two sides gave the structures before and after it. Those could stop at 0.05 eV/Å, so either may be a shelf and no true minimum.", "top_above_the_reactants_eV": {"rev-vdW-DF2": 0.09, "r²SCAN+rVV10": 0.03, "optB88-vdW": 0.15, "RPBE": 0.03, "range": "0.12 eV, of values near zero (0.12 eV without RPBE)"}, "top_above_the_free_molecule_eV": {"rev-vdW-DF2": -2.03, "r²SCAN+rVV10": -2.42, "optB88-vdW": -1.92, "RPBE": -1.27, "range": "1.15 eV, 60% of their mean size (0.50 eV without RPBE)", "signs": "agree"}, "reaction_energy_eV": {"rev-vdW-DF2": -0.15, "r²SCAN+rVV10": -0.25, "optB88-vdW": -0.07, "RPBE": -0.21, "range": "0.18 eV, 106% of their mean size (0.18 eV without RPBE)", "signs": "agree"}, "rates": {"about": "By transition-state theory, at kT/h over the highest in free energy of the top and the two sides, with no tunnelling, diffusion or count of equivalent paths. Where two fragments meet, a constant is per site, and is to be multiplied by both coverages. The adsorbate's atoms vibrate harmonically on a rigid slab, with imaginary modes and those under 50 cm⁻¹ raised to that, which understates the entropy of what is loosely bound.", "°C": [200, 300, 400], "forward": {"rev-vdW-DF2_zero_point_change_to_the_top_eV": -0.07, "rev-vdW-DF2_prefactor_over_the_top_at_300_°C_per_s": "3.1e+13", "log10_rate_constant_per_s": {"rev-vdW-DF2": [13.0, 13.1, 13.1], "r²SCAN+rVV10": [13.0, 13.1, 13.1], "optB88-vdW": [12.5, 12.8, 12.9], "RPBE": [13.0, 13.1, 13.1], "range": [0.5, 0.3, 0.2], "range_without_RPBE": [0.5, 0.3, 0.2]}}, "backward": {"rev-vdW-DF2_zero_point_change_to_the_top_eV": -0.03, "rev-vdW-DF2_prefactor_over_the_top_at_300_°C_per_s": "1.2e+13", "log10_rate_constant_per_s": {"rev-vdW-DF2": [10.5, 11.0, 11.3], "r²SCAN+rVV10": [9.5, 10.1, 10.5], "optB88-vdW": [11.0, 11.4, 11.7], "RPBE": [9.9, 10.4, 10.8], "range": [1.5, 1.3, 1.2], "range_without_RPBE": [1.5, 1.3, 1.2]}}, "from_the_gas": {"about": "Of an ideal gas that is trapped at every collision, and then either leaves or takes this step, on 15 sites a nm².", "collisions_per_site_and_s_at_10_Pa": [9600.0, 8800.0, 8100.0], "log10_chance_per_collision": {"rev-vdW-DF2": [0.0, 0.0, 0.0], "r²SCAN+rVV10": [0.0, 0.0, 0.0], "optB88-vdW": [0.0, 0.0, 0.0], "RPBE": [0.0, 0.0, 0.0], "range": [0.0, 0.0, 0.0], "range_without_RPBE": [0.0, 0.0, 0.0]}}}, "in_rev-vdW-DF2": {"apart": {"AlH2(CH2CHCH2)*": "Al to 2 Al and 2 Ni; H to 1 Al; H to 1 Ni", "AlH(CH2CHCH2)*": "Al to 2 Al and 2 Ni; H to 1 Ni", "H*": "H to 1 Al and 2 Ni"}, "along_the_path": {"before": {"eV_against_the_top_on_the_structures_mesh": -0.03, "parting_Al1–H11_Å": 1.93, "bonded": "Al to 2 Al and 2 Ni; H to 1 Ni (×2)"}, "top": {"eV_against_the_top_on_the_structures_mesh": 0.0, "parting_Al1–H11_Å": 2.41, "bonded": "Al to 2 Al and 2 Ni; H to 1 Ni; H to 1 Al and 1 Ni"}, "after": {"eV_against_the_top_on_the_structures_mesh": -0.16, "parting_Al1–H11_Å": 3.03, "bonded": "Al to 2 Al and 2 Ni; H to 1 Ni; H to 1 Al and 2 Ni"}}, "at_the_top": {"bonds_to_the_slab_Å": {"Al1–Ni(s)": [2.35, 2.37], "Al1–Al(s)": [2.72, 2.94], "H10–Ni(s)": [1.55], "H11–Ni(s)": [1.54], "H11–Al(s)": [2.02]}, "own_bonds_Å": {"C2–C5": 1.35, "Al1–C7": 1.98, "C5–C7": 1.48, "Al1–H10": 1.88}, "bader_charge_e": 0.17, "bader_charges_e": {"Al1": 1.66, "C2": -0.08, "C5": -0.07, "C7": -0.63}, "work_function_eV": {"clean": 4.89, "with_it": 4.36}, "d_band_centre_of_the_bonded_atoms_when_clean_eV": -1.53, "largest_move_of_a_slab_atom_Å": 0.23, "wavenumbers_cm-1": "260i 20 50 79 90 154 189 215 267 284 403 463 572 662 697 820 866 912 964 985 998 1163 1281 1382 1411 1585 1639 1644 2971 3021 3035 3042 3133", "structure_Å": "Al1 0.00 0.00 1.83; C2 -2.05 2.15 3.31; H3 -1.33 2.96 3.20; H4 -3.10 2.40 3.17; C5 -1.67 0.90 3.63; H6 -2.45 0.13 3.72; C7 -0.27 0.42 3.75; H8 -0.16 -0.46 4.40; H9 0.44 1.21 4.05; H10 -1.33 -1.30 1.56; H11 0.66 2.23 1.21; Al(s) -1.88 1.26 -0.05; Al(s) 1.60 -1.18 -0.03; Ni(s) 0.70 1.28 -0.01; Ni(s) -1.04 -1.15 0.04; Al(s) -0.18 3.60 -0.02"}}, "notes": ["No barrier was sought between the gas and its adsorbed state."], "run_times": ["a search for a fragment's poses with the learned potential PET-MAD (75 atoms): 658 s on 16 vCPUs (AMD EPYC).", "a search for a step's saddles with the learned potential PET-MAD (75 atoms): 1,149 s on 16 vCPUs (AMD EPYC).", "rev-vdW-DF2 search for a saddle and its ends in our DFT code, with the learned potential PET-MAD choosing the steps, 2 runs (75 atoms): 238 to 374 s each on 16 vCPUs (AMD EPYC).", "rev-vdW-DF2 relaxation of a slab in our DFT code (64 atoms): 23 s on 16 vCPUs (AMD EPYC).", "rev-vdW-DF2 single point on a slab in our DFT code, with a search for lower electronic states, 3 runs (64 to 75 atoms): 11 to 183 s each on 16 vCPUs (AMD EPYC).", "r²SCAN+rVV10 single point on a slab in our DFT code, with a search for lower electronic states, 2 runs (64 to 75 atoms): 71 to 103 s each on 16 vCPUs (AMD EPYC).", "optB88-vdW single point on a slab in our DFT code, with a search for lower electronic states, 2 runs (64 to 75 atoms): 18 to 38 s each on 16 vCPUs (AMD EPYC).", "RPBE single point on a slab in our DFT code, with a search for lower electronic states, 2 runs (64 to 75 atoms): 17 to 31 s each on 16 vCPUs (AMD EPYC).", "searches for saddles and their ends with a learned potential, and not DFT (75 atoms): 15 s on one shared H100.", "rev-vdW-DF2 force constants of an adsorbate by finite differences in our DFT code, 2 runs (75 atoms): 341 to 439 s each on 16 vCPUs (AMD EPYC)."]}